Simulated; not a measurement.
{"formula": "(SBr3)(AsF6)", "space_group": "P2_1/c", "property": "Bader charges", "method": {"name": "r²SCAN+rVV10, with Bader's analysis of the density", "program": "our DFT code", "known_error": "In our tests on over 100 crystals, our DFT code's and VASP's mean charges of an element differed by 0.01 e in the median, and by about 0.3 e at most, in perchlorates, where our DFT code's match a calculation with all the electrons."}, "notes": ["A Bader charge is not an oxidation state: in a salt it's usually smaller, and in an alloy it also counts how the atoms share the space.", "Our own script averages the atoms' charges, and gives any maximum of the density on a bond between two like atoms of a non-metal or metalloid to those atoms.", "The remaining notes are on the crystal's structure and ground state.", "In a crystal of molecules, the gap in r²SCAN+rVV10 was typically 35 to 45% narrower than by G₀W₀ in our tests."], "values": {"mean_charges_e": {"As": 3.26, "S": 0.5, "Br": 0.15, "F": -0.7}, "mean_basin_volumes_Å3": {"As": 5.0, "S": 17.1, "Br": 32.4, "F": 14.9}}, "structure": {"cell": {"a": 7.759, "b": 9.157, "c": 11.95, "beta": 98.91}, "sites": [["As", "4e", 0.204, 0.2293, 0.0656], ["S", "4e", 0.1968, 0.6984, 0.7094], ["Br", "4e", 0.2027, 0.586, 0.2834], ["Br", "4e", 0.2665, 0.5532, 0.8525], ["Br", "4e", 0.4244, 0.6979, 0.6237], ["F", "4e", -0.0019, 0.2128, 0.5035], ["F", "4e", 0.1256, 0.0546, 0.0825], ["F", "4e", 0.1574, 0.2218, 0.6981], ["F", "4e", 0.2482, 0.1807, 0.9309], ["F", "4e", 0.2871, 0.0961, 0.5478], ["F", "4e", 0.4119, 0.1733, 0.1242]], "relaxed_in": "r²SCAN+rVV10", "starting_structure": "a calculated one from the Materials Project"}, "ground_state": {"method": "r²SCAN+rVV10", "program": "our DFT code", "energy_above_hull_meV_per_atom": 0, "magnetic_order": "none"}, "run_times": {"this_property": ["Our DFT code, r²SCAN+rVV10 single point with Bader charges (44 atoms, 54 k-points): 61 s on 16 vCPUs (Intel Xeon)."]}}